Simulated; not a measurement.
{"formula": "Y2PdZn2", "space_group": "C2/m", "property": "plasma frequency and Fermi velocity", "method": {"name": "r²SCAN", "program": "The DFT code and BoltzTraP2 26.3.1", "known_error": "In our tests on 28 metals, its plasma frequencies missed the measured ones by 13% in the median and were mostly too high, most of all in the magnets Fe and FeSn, at 1.7 and 2.6 times the measured."}, "notes": ["BoltzTraP2 interpolated the bands from 1990 irreducible k-points. The sums over the Fermi surface are at 300 K, without spin–orbit coupling. The plasma frequency is Drude's, unscreened. All electrons are taken to have one mean free path λ, which isn't calculated. Correlations that make electrons heavier are left out."], "structure": {"cell": {"a": 10.038, "b": 4.387, "c": 10.539, "beta": 114.27}, "sites": [["Y", "4i", 0.0118, 0, 0.3352], ["Y", "4i", 0.1951, 0, 0.1148], ["Pd", "4i", 0.2776, 0, 0.6619], ["Zn", "4i", 0.3556, 0, 0.4416], ["Zn", "4i", 0.4857, 0, 0.1124]], "relaxed_in": "r²SCAN", "starting_structure": "a calculated one from the Alexandria database"}, "values": {"plasma_frequency_eV": 3.2, "rms_fermi_velocity_1e5_m_per_s": 3.69, "resistivity_times_mean_free_path_1e-16_ohm_m2": 19.5, "lowest_plasma_frequency_eV": 2.13, "highest_plasma_frequency_eV": 4.06, "resistivity_times_mean_free_path_along_best_axis_1e-16_ohm_m2": 12.7, "resistivity_times_mean_free_path_along_worst_axis_1e-16_ohm_m2": 39.0}, "ground_state": {"method": "r²SCAN", "program": "dft", "energy_above_hull_meV_per_atom": 61, "magnetic_order": "none"}, "notes_on_the_results": {"notes": ["The plasma frequency is 4.06 eV along b, 3.11 along c and 2.13 normal to the bc plane, with a root mean square of 3.20. On their own k-mesh, these sums have 0.61 states per eV and atom at the Fermi level.", "The resistivity times λ is 12.7 × 10⁻¹⁶ Ω m² along b, 20.1 at 2° from c and 39.0 at 2° from the normal to the bc plane, with a harmonic mean of 19.5."]}, "run_times": {"this_property": ["r²SCAN single point with band energies, 8 runs (10 atoms, 240 k-points): from 13 s (bands at 128 k-points) to 71 s (bands at 320 k-points) on 16 vCPUs, summing to 3.7 min.", "BoltzTraP2, band interpolation and Boltzmann transport, 4 runs (10 atoms): from 4 s (9 bands, 263 irreducible k-points) to 28 s (9 bands, 1,990 irreducible k-points) on 4 vCPUs (AMD EPYC), summing to 42 s.", "Together these used 61 vCPU-minutes."]}}